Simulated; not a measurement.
{"formula": "MnPt6In", "space_group": "Fm-3m", "property": "magnetic ground state among collinear orders", "method": {"name": "r²SCAN", "program": "dft", "known_error": "On metals of V to Ni other than oxides and halides in our tests, it told rightly whether a magnet has a net moment or is an antiferromagnet in 82 of 96, made strong magnets' net moments 14% too large on average, and gave moments to 13 of 22 that have no magnetic order. Its competing phases and elements may have used any of our builds. Put on one zero, their energies agreed within 0.13 meV per atom in nine of ten, but about one magnetic run in fifty ended in another state."}, "notes": ["The moments are spins alone, and a site's is that within a sphere whose radius is about 0.4 of its atom's shortest bond.", "The values with spin–orbit coupling rest on a further run, with no atom moved and the spins started along c. All the others leave it out.", "Plain r²SCAN's moments in the antiferromagnetic metals that we tested were about right where the measured ones are large, but 1 to 2 μB too high where those are about 2 μB or less. Plain r²SCAN also gives moments, small or large, to many metals that have no magnetic order."], "caution": "Some of these results are doubtful; see the notes after them.", "structure": {"cell": {"a": 7.937}, "sites": [["Mn", "4a", 0, 0, 0], ["Pt", "24d", 0, 0.25, 0.25], ["In", "4b", 0.5, 0.5, 0.5]], "relaxed_in": "r²SCAN", "starting_structure": "a calculated one, made by putting other elements into a structure from the Materials Project or the Crystallography Open Database and relaxing it with the learned potential PET-OMat"}, "values": {"magnetic_order": "antiferromagnetic", "kind_of_order_is_decided_in_this_method": true, "net_moment_μB_per_formula_unit": 0.0, "site_moments_μB": {"Mn": [4.19, -4.19]}, "with_spin_orbit": {"sizes_of_spin_moments_μB": {"Mn": 4.18}}, "without_it_on_the_same_k_points": {"sizes_of_spin_moments_μB": {"Mn": 4.19}}, "list_of_orders": [{"order": "the ground state's order (spins opposed in 2/3 of the Mn–Mn pairs at 5.61 Å)", "energy_meV_per_magnetic_atom": -62}, {"order": "spins opposed in half of the Mn–Mn pairs at 5.61 Å", "energy_meV_per_magnetic_atom": -43}, {"order": "parallel spins", "energy_meV_per_magnetic_atom": 0}]}, "ground_state": {"method": "r²SCAN", "program": "dft", "energy_above_hull_meV_per_atom": 22}, "notes_on_the_results": {"notes": ["By their coarse meshes of k-points, the list's energies can be several meV off.", "Another structure of this formula, one from Alexandria in space group P4/mmm, lies 17 meV per atom below the crystal.", "Spins are opposed in 2/3 of the Mn–Mn pairs at 5.61 Å and in none at 7.94 Å. The spins form alternating (100) layers, 4.0 Å apart.", "This is the lowest state found from three collinear starts. The list's distances and energies, per Mn, are from rougher runs with fewer k-points, on the structure relaxed from parallel spins. With the full k-points, and relaxed only where that promised a gain, this state lies 61 meV per Mn below parallel spins. Relaxing this order promised next to no gain, so its structure is the one to which the parallel start relaxed."]}}